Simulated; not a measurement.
{"formula": "Pd2Si", "space_group": "P-62m", "property": "a calculation that gave no result", "of": {"calculation": "a search for hops in a learned potential", "settings": {"ion": "Pd", "by": "vacancy"}}, "method": {"name": "a search for hops in a learned potential, for the crystal as relaxed in r²SCAN", "program": "UPET 0.3.1, and the DFT code"}, "structure": {"cell": {"a": 6.463, "c": 3.51}, "sites": [["Pd", "3f", 0.3937, 0, 0], ["Pd", "3g", 0.7355, 0, 0.5], ["Si", "1a", 0, 0, 0], ["Si", "2d", "1/3", "2/3", 0.5]], "relaxed_in": "r²SCAN", "starting_structure": "a measured one from the Crystallography Open Database"}, "ground_state": {"method": "r²SCAN", "program": "dft", "energy_above_hull_meV_per_atom": 0, "magnetic_order": "none"}, "notes_on_the_results": {"notes": ["No barrier is given for Pd by vacancies, since the lowest path that was found between Pd's own sites needs a hop of 2.82 Å, while Si's lie 2.41 Å from them, so that a cycle of jumps through those, which isn't tried, may be lower. So DFT had no sound path to calculate. The search ran in the learned potential PET-MAD, in a supercell of 54 atoms that repeats every 9.5 Å, with the crystal's lattice held. The vacancy and its saddles were then relaxed again in a cell of 324 atoms (15.5 Å), whose energies are given. The vacancy is lowest at Pd2. It is 0.04 eV higher at Pd1. Energies are counted from the vacancy's lowest form. The vacancy's lowest hops are one from Pd2 to Pd1, of 2.82 Å in the ac plane, with its saddle at 0.67 eV; one from Pd1 to Pd1, of 3.44 Å along ⟨2 −1 0⟩, at 0.96 eV; one from Pd2 to Pd1, of 2.85 Å, at 1.18 eV. Of 6 candidate hops, 3 were followed to a saddle. As the potential relaxes them, without DFT, the hops that it followed to a saddle cross the crystal along c at 0.67 eV, which fails a check and may be far off. That figure doesn't count as a value. Every barrier, place, length and energy here, but the perfect crystal's, comes from structures that the learned potential relaxed and DFT didn't. Within one search, any second potential only recalculates the energies, with no atom moved, and its figures aren't given here."]}, "run_times": {"this_calculation": ["The learned potential PET-MAD, relaxations and nudged elastic bands for a vacancy's hops (53 atoms, at least 3 paths, minima and saddles relaxed again with 323 atoms): 2.2 min on 16 vCPUs (Intel Xeon)."]}}